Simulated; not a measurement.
{"formula": "LaAgF4", "space_group": "P4/mmm", "property": "refractive index and optical absorption", "method": {"name": "r²SCAN by independent particles, moved to HSE06's gap, without excitons, local fields, phonons or spin–orbit coupling", "program": "dft", "known_error": "In our tests on 54 crystals with direct gaps over 1.2 eV, it missed the refractive index measured below the gap by 3% on average, while Abbe numbers were about a quarter too high, and absorption near the edge was often only half the measured."}, "notes": ["r²SCAN misplaces the f levels of La, so the transitions from or to them are unreliable.", "The onsets rest on HSE06's gap, which is too narrow in such halides, and leave out excitons, which lower a real edge and so take back part of that error. In our tests on five, that gap lay from 1.5 eV under the measured edge of absorption to 0.3 above it.", "The remaining notes are on the crystal's structure and ground state.", "r²SCAN puts Cu's and Ag's filled d levels too high, so such a compound's gap is typically 1 to 2 eV too narrow, and can close."], "caution": "Some of these results are doubtful; see the notes after them.", "structure": {"cell": {"a": 4.069, "c": 5.776}, "sites": [["Ag", "1a", 0, 0, 0], ["La", "1d", 0.5, 0.5, 0.5], ["F", "4i", 0, 0.5, 0.2694]], "relaxed_in": "r²SCAN", "starting_structure": "a calculated one, made by putting other elements into a structure from the Materials Project or the Crystallography Open Database and relaxing it with the learned potential PET-OMat"}, "values": {"refractive_index_at_long_wavelengths": 1.59, "electronic_permittivity": 2.53, "refractive_index_at_589_nm": 1.6, "refractive_index_at_589_nm_by_polarisation": {"across c": 1.61, "along c": 1.6}, "birefringence_at_long_wavelengths": 0.009, "birefringence_at_589_nm": 0.01, "abbe_number": 71, "onset_of_direct_absorption_at_1_per_μm_eV": 6.23, "onset_above_band_gap_eV": 1.4, "onset_of_direct_absorption_at_10_per_μm_eV": 7.19, "direct_absorption_at_589_nm_per_μm": 0, "efficiency_of_an_ideal_solar_cell_0.5_μm_thick_by_direct_absorption_percent": 0.0}, "ground_state": {"method": "r²SCAN", "program": "dft", "energy_above_hull_meV_per_atom": 58, "magnetic_order": "none"}, "notes_on_the_results": {"notes": ["Every transition is moved up by 1.56 eV, which makes the least direct gap 4.84 eV, as in HSE06. That is also its band gap.", "The transition across r²SCAN's least direct gap, at Γ, is forbidden or nearly so: its Kane energy 2|p|²/m is under 0.01 eV. The first transition at that point whose mean Kane energy is 1 eV or more lies 2.94 eV higher.", "Direct absorption that is under 1 per μm, but can still matter in a thick piece, begins at the least direct gap of 4.84 eV.", "The polarisations' onsets lie close together: their spread, from where one reaches 1 per μm to where all do, is 0.01 eV.", "Up to 12 eV, the mean ε₂, smoothed, has peaks of 0.33 at 6.7 eV, 0.44 at 7.2 eV, 2.7 at 9.7 eV and 2.3 at 11.5 eV.", "Spin–orbit coupling, which is left out, narrows the least direct gap by 0.15 eV, and may move the onsets by as much."]}, "run_times": {"this_property": ["HSE06 single point (6 atoms, 64 k-points): 6 s on 16 vCPUs (AMD EPYC).", "r²SCAN single point with independent-particle optics, 2 runs (6 atoms, 245 k-points): 7 s (1 k-point for the optics, 23 empty bands) and 56 s (33 empty bands) on 4 vCPUs (AMD EPYC).", "Together these used 5.8 vCPU-minutes."]}}